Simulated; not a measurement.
{"formula": "Ta4Ga2CN", "space_group": "P-3m1", "property": "Bader charges", "method": {"name": "r²SCAN, with Bader's analysis of the density", "program": "our DFT code", "known_error": "In our tests on over 100 crystals, our DFT code's and VASP's mean charges of an element differed by 0.01 e in the median, and by about 0.3 e at most, in perchlorates, where our DFT code's match a calculation with all the electrons."}, "notes": ["Sites are numbered by element in the order of the structure's list, and are given only where an element's atoms differ by 0.05 e or more.", "A Bader charge is not an oxidation state: in a salt it's usually smaller, and in an alloy it also counts how the atoms share the space.", "Our own script averages the atoms' charges, and gives any maximum of the density on a bond between two like atoms of a non-metal or metalloid to those atoms.", "Electrons between the atoms, as in an electride, count as an atom's unless the density has a maximum there.", "The values leave out spin–orbit coupling."], "values": {"mean_charges_e": {"Ta": 1.21, "Ga": -0.56, "C": -1.96, "N": -1.78}, "charges_of_unlike_sites_e": {"Ta1": 1.29, "Ta2": 1.14}, "mean_basin_volumes_Å3": {"Ta": 14.0, "Ga": 17.2, "C": 10.4, "N": 10.2}}, "structure": {"cell": {"a": 3.025, "c": 14.012}, "sites": [["Ta", "2d", "1/3", "2/3", 0.0905], ["Ta", "2d", "1/3", "2/3", 0.4029], ["Ga", "2d", "1/3", "2/3", 0.7526], ["C", "1a", 0, 0, 0], ["N", "1b", 0, 0, 0.5]], "relaxed_in": "r²SCAN", "starting_structure": "a calculated one from the Open Quantum Materials Database"}, "ground_state": {"method": "r²SCAN", "program": "our DFT code", "energy_above_hull_meV_per_atom": 89, "magnetic_order": "none"}, "run_times": {"this_property": ["Our DFT code, r²SCAN single point with Bader charges (8 atoms, 972 k-points): 30 s on 4 vCPUs (AMD EPYC)."]}}